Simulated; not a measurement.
{"formula": "Si3CCl7", "space_group": "C2/c", "property": "electric field gradients and quadrupole couplings", "method": {"name": "r²SCAN+rVV10", "program": "dft", "known_error": "In our tests on 74 crystals, 83 quadrupole couplings of various elements lay typically 10% from the measured ones, and within 25% four times in five, though small ones can be far off."}, "notes": ["The gradients are for atoms at rest. Vzz is the tensor's principal value of largest size. A coupling is the size of eQVzz/h, for the isotope's tabulated quadrupole moment Q (Stone, IAEA, INDC(NDS)-0833, 2021). A site's number counts its element's sites in the structure's order.", "The remaining notes are on the crystal's structure and ground state.", "In a crystal of molecules, the gap in r²SCAN+rVV10 was typically 35 to 45% narrower than by G₀W₀ in our tests."], "values": {"sites": {"Si1": {"Vzz_1e21_V_per_m2": 3.4, "asymmetry": 0.76}, "Si2": {"Vzz_1e21_V_per_m2": 2.52, "asymmetry": 0.16}, "Si3": {"Vzz_1e21_V_per_m2": -3.81, "asymmetry": 0.08}, "C": {"Vzz_1e21_V_per_m2": -0.49, "asymmetry": 0.25}, "Cl1": {"Vzz_1e21_V_per_m2": 20.9, "asymmetry": 0.09, "Vzz_axis": "towards a neighbouring Si", "isotope": "35Cl", "quadrupole_coupling_size_MHz": 41.3, "highest_NQR_line_MHz": 20.7}, "Cl2": {"Vzz_1e21_V_per_m2": 20.8, "asymmetry": 0.08, "Vzz_axis": "towards a neighbouring Si", "isotope": "35Cl", "quadrupole_coupling_size_MHz": 41.2, "highest_NQR_line_MHz": 20.6}, "Cl3": {"Vzz_1e21_V_per_m2": 19.9, "asymmetry": 0.02, "Vzz_axis": "towards a neighbouring Si", "isotope": "35Cl", "quadrupole_coupling_size_MHz": 39.2, "highest_NQR_line_MHz": 19.6}, "Cl4": {"Vzz_1e21_V_per_m2": 19.6, "asymmetry": 0.06, "Vzz_axis": "towards a neighbouring Si", "isotope": "35Cl", "quadrupole_coupling_size_MHz": 38.6, "highest_NQR_line_MHz": 19.3}, "Cl5": {"Vzz_1e21_V_per_m2": 20.4, "asymmetry": 0.05, "Vzz_axis": "towards a neighbouring Si", "isotope": "35Cl", "quadrupole_coupling_size_MHz": 40.3, "highest_NQR_line_MHz": 20.2}, "Cl6": {"Vzz_1e21_V_per_m2": 20.4, "asymmetry": 0.11, "Vzz_axis": "towards a neighbouring Si", "isotope": "35Cl", "quadrupole_coupling_size_MHz": 40.2, "highest_NQR_line_MHz": 20.2}, "Cl7": {"Vzz_1e21_V_per_m2": 19.8, "asymmetry": 0.04, "Vzz_axis": "towards a neighbouring Si", "isotope": "35Cl", "quadrupole_coupling_size_MHz": 39.0, "highest_NQR_line_MHz": 19.5}}}, "structure": {"cell": {"a": 15.439, "b": 8.462, "c": 16.89, "beta": 102.21}, "sites": [["Si", "8f", 0.045, 0.1851, 0.3161], ["Si", "8f", 0.0677, 0.4701, 0.2185], ["Si", "8f", 0.1305, 0.4905, 0.4127], ["C", "8f", 0.0521, 0.4106, 0.3237], ["Cl", "8f", 0.0121, 0.076, 0.1], ["Cl", "8f", 0.0972, 0.2967, 0.7133], ["Cl", "8f", 0.102, 0.2847, 0.9402], ["Cl", "8f", 0.1325, 0.3538, 0.512], ["Cl", "8f", 0.161, 0.3519, 0.1742], ["Cl", "8f", 0.1669, 0.0853, 0.3281], ["Cl", "8f", 0.2545, 0.4909, 0.3886]], "relaxed_in": "r²SCAN+rVV10", "starting_structure": "a calculated one from the Materials Project"}, "ground_state": {"method": "r²SCAN+rVV10", "program": "dft", "energy_above_hull_meV_per_atom": 67, "magnetic_order": "none"}, "notes_on_the_results": {"notes": ["By Löwdin's projections, Cl1's p orbital along the axis of Vzz holds 1.54 electrons, and the two across it 1.91 each on average; Cl2's p orbital along the axis of Vzz holds 1.53 electrons, and the two across it 1.90 each on average; Cl5's p orbital along the axis of Vzz holds 1.54 electrons, and the two across it 1.89 each on average. These counts move charge from anions to cations, so they compare only between sites with like neighbours, and to about 0.03 electron. In our tests such counts followed large changes of a gradient, but not always those of about 10%."]}, "run_times": {"this_property": ["r²SCAN+rVV10 single point with electric field gradients (44 atoms, 50 k-points): 36 s on 16 vCPUs (Intel Xeon).", "r²SCAN+rVV10 single point (44 atoms, 50 k-points): 63 s on 16 vCPUs (Intel Xeon).", "Together these used 26 vCPU-minutes."]}}